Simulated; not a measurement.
{"formula": "K4Mn3SnCl12", "space_group": "Im-3m", "property": "altermagnetism and spin splitting", "method": {"name": "r²SCAN+U+rVV10 (U = 1.7 eV on Mn)", "program": "dft", "known_error": "Its classing of a given order agreed with a second analysis for all 137 antiferromagnets in our tests, so it is as sure as the calculated order and structure."}, "notes": ["In the calculated order, spins are opposed in all of the Mn–Mn pairs at 5.13 Å and in none at 7.25 Å. The real crystal's pattern can be another.", "The values leave out spin–orbit coupling.", "The remaining notes are on the crystal's structure and ground state.", "In our tests on five chlorides and bromides, the gap in r²SCAN with a U was up to 1.5 eV too narrow.", "With spin–orbit coupling a gap in r²SCAN+U+rVV10 is usually too narrow, so it needn't be nearer the real one than the gap without.", "r²SCAN+U+rVV10 can choose the wrong magnetic order, or give one to a crystal that really has none."], "caution": "The crystal's structure or ground state is in some doubt; see the notes after the results.", "values": {"is_altermagnet": false, "largest_spin_moment_within_a_sphere_μB": 4.4}, "structure": {"cell": {"a": 10.25}, "sites": [["K", "8c", 0.25, 0.25, 0.25], ["Mn", "6b", 0, 0.5, 0.5], ["Sn", "2a", 0, 0, 0], ["Cl", "12d", 0.25, 0, 0.5], ["Cl", "12e", 0.2635, 0, 0]], "relaxed_in": "r²SCAN+U+rVV10 (U = 1.7 eV on Mn)", "starting_structure": "a calculated one from the Alexandria database"}, "ground_state": {"method": "r²SCAN+U+rVV10", "program": "dft", "energy_above_hull_meV_per_atom": 63, "magnetic_order": "antiferromagnetic"}, "notes_on_the_results": {"notes": ["It isn't an altermagnet, since a translation takes one spin's atoms to the other's, which makes the two spins' bands the same at every k-point. None of the orders that were searched is one.", "The remaining notes are on the crystal's structure and ground state.", "The ground state's band edges weren't searched for again with spin–orbit coupling, so its gap with that may be too wide."]}}